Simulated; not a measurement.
{"formula": "C26H32Cd2N6O12", "space_group": "P-1", "property": "spin–orbit splittings at the band edges", "method": {"name": "r²SCAN with spin–orbit coupling", "program": "dft", "known_error": "In our tests on 11 semiconductors with no atom heavier than tellurium, r²SCAN's split-off energies were typically 5% under the measured ones (in Carrier and Wei, arXiv:cond-mat/0403409), while its gaps are usually too narrow, and its spin splittings have had only one test against measurement (Sakano et al., arXiv:1205.3005)."}, "notes": ["The bands, and so the gap, were made self-consistent with spin–orbit coupling, with no atom moved.", "The crystal has an inversion, which with time reversal keeps every level twofold, so no band's spins are split.", "Coordinates of k are in the reciprocal axes of the conventional cell.", "The remaining notes are on the crystal's structure and ground state.", "The gap in r²SCAN+rVV10 is typically 20 to 30% too narrow, by our tests."], "structure": {"cell": {"a": 7.489, "b": 9.696, "c": 10.47, "alpha": 88.15, "beta": 78.93, "gamma": 72.41}, "sites": [["N", "2i", -0.004, 0.2465, 0.34], ["N", "2i", 0.0478, 0.7251, 0.8593], ["N", "2i", 0.0893, 0.1461, 0.1392], ["H", "2i", 0.015, 0.5423, 0.1373], ["H", "2i", 0.0817, 0.7541, 0.0458], ["H", "2i", 0.17, 0.3685, 0.9449], ["H", "2i", 0.2109, 0.5629, 0.715], ["H", "2i", 0.209, 0.0393, 0.295], ["H", "2i", 0.2401, 0.8908, 0.4545], ["H", "2i", 0.2522, 0.6021, 0.9578], ["H", "2i", 0.2373, 0.0191, 0.9179], ["H", "2i", 0.2755, 0.8718, 0.1159], ["H", "2i", 0.3662, 0.7572, 0.3602], ["H", "2i", 0.3559, 0.3729, 0.6026], ["H", "2i", 0.3295, 0.2836, 0.7227], ["H", "2i", 0.3551, 0.4029, 0.1074], ["H", "2i", 0.4478, 0.6993, 0.1054], ["H", "2i", 0.5183, 0.8577, 0.0989], ["H", "2i", 0.5066, 0.8115, 0.5453], ["Cd", "2i", 0.003, 0.2822, 0.5537], ["C", "2i", 0.0188, 0.4317, 0.9594], ["C", "2i", 0.1026, 0.6659, 0.7396], ["C", "2i", 0.101, 0.6636, 0.9803], ["C", "2i", 0.111, 0.1327, 0.2612], ["C", "2i", 0.2428, 0.0541, 0.6611], ["C", "2i", 0.2645, 0.4339, 0.3646], ["C", "2i", 0.3373, 0.9273, 0.8604], ["C", "2i", 0.3582, 0.9275, 0.725], ["C", "2i", 0.4097, 0.3088, 0.2883], ["C", "2i", 0.4185, 0.8089, 0.0685], ["C", "2i", 0.4401, 0.8092, 0.9232], ["C", "2i", 0.4359, 0.3086, 0.1528], ["C", "2i", 0.4863, 0.8096, 0.6504], ["O", "2i", 0.1652, 0.1733, 0.7243], ["O", "2i", 0.1904, 0.5436, 0.3039], ["O", "2i", 0.224, 0.0408, 0.5448], ["O", "2i", 0.2167, 0.4251, 0.4877], ["O", "2i", 0.2353, 0.8228, 0.3885], ["O", "2i", 0.4048, 0.346, 0.6835]], "relaxed_in": "r²SCAN+rVV10", "starting_structure": "a measured one from the Crystallography Open Database"}, "values": {"r²SCAN_gap_without_the_coupling_eV": 3.86, "r²SCAN_gap_with_the_coupling_eV": 3.85, "valence_top_at": "Γ", "conduction_bottom_at": "near k = (0.06, −0.21, 0.44)", "valence_spin_splitting_meV": 0, "valence_spin_splitting_coefficient_α_eV_Å": 0, "conduction_spin_splitting_meV": 0, "conduction_spin_splitting_coefficient_α_eV_Å": 0}, "ground_state": {"method": "r²SCAN+rVV10", "program": "dft", "energy_above_hull_meV_per_atom": 146, "magnetic_order": "none"}, "notes_on_the_results": {"notes": ["Without the coupling, neither edge is a threefold level that lies clear of the other bands, so no split-off energy is given.", "The remaining notes are on the crystal's structure and ground state.", "Its volume ends 7% smaller than in the measured structure from which it began. The calculation leaves out thermal and zero-point expansion."]}, "run_times": {"this_property": ["r²SCAN single point, 2 runs (78 atoms): 10 s (18 k-points) and 27 s (60 k-points) on 16 vCPUs (AMD EPYC).", "r²SCAN single point with band energies, 3 runs (78 atoms, 18 k-points): from 17 s (bands at 15 k-points) to 41 s (bands at 95 k-points) on 16 vCPUs (AMD EPYC), summing to 85 s.", "r²SCAN+SOC single point with band energies (78 atoms, 18 k-points, with a search for the band edges over many further k-points): 44 s on 16 vCPUs (AMD EPYC).", "Together these used 44 vCPU-minutes."]}}